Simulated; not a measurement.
{"formula": "Cs2KTmF6", "space_group": "Fm-3m", "property": "refractive index and optical absorption", "method": {"name": "r²SCAN by independent particles, moved to HSE06's gap, without excitons, local fields, phonons or spin–orbit coupling", "program": "our DFT code", "known_error": "We have no test with 4f electrons held in the core, and in our tests on 54 other crystals with direct gaps over 1.2 eV, it missed the refractive index measured below the gap by 3% on average."}, "notes": ["The 4f electrons of Tm are held in the core, so every transition from or to them is missing, and the real crystal can absorb light below these onsets.", "The onsets rest on HSE06's gap, which is too narrow in such halides, and leave out excitons, which lower a real edge and so take back part of that error. In our tests on five, that gap lay from 1.5 eV under the measured edge of absorption to 0.3 above it.", "The remaining notes are on the crystal's structure and ground state.", "Tm is calculated as trivalent, with its 4f electrons held in the core, so their moment and levels are left out. Its PAW file is pslibrary's, regenerated with an added f projector that was set by agreement with VASP.", "Tm's empty 4f level may really lie below the conduction band, and narrow the gap.", "The gap in r²SCAN is usually too narrow, unless a real 4f level lies inside it."], "values": {"refractive_index_at_long_wavelengths": 1.47, "electronic_permittivity": 2.17, "refractive_index_at_589_nm": 1.48, "abbe_number": 91, "onset_of_direct_absorption_at_1_per_μm_eV": 8.9, "onset_above_band_gap_eV": 0.07, "onset_of_direct_absorption_at_10_per_μm_eV": 9.81, "direct_absorption_at_589_nm_per_μm": 0, "efficiency_of_an_ideal_solar_cell_0.5_μm_thick_by_direct_absorption_percent": 0.0}, "structure": {"cell": {"a": 9.361}, "sites": [["Cs", "8c", 0.25, 0.25, 0.25], ["K", "4a", 0, 0, 0], ["Tm", "4b", 0.5, 0.5, 0.5], ["F", "24e", 0.273, 0, 0]], "relaxed_in": "r²SCAN", "starting_structure": "a guess, made by putting other elements into another crystal's structure, and relaxing or resizing it with learned potentials"}, "ground_state": {"method": "r²SCAN", "program": "our DFT code", "energy_above_hull_meV_per_atom": 0, "magnetic_order_without_4f_moments": "none"}, "notes_on_the_results": {"notes": ["Every transition is moved up by 1.22 eV, which makes the least direct gap 8.84 eV, as in HSE06. That is also its band gap.", "The transition across r²SCAN's least direct gap, at Γ, is forbidden or nearly so: its Kane energy 2|p|²/m is under 0.01 eV. The first transition at that point whose mean Kane energy is 1 eV or more lies 0.06 eV higher.", "Up to 16 eV, the mean ε₂, smoothed by 0.1 eV, has peaks of 3.5 at 11.3 eV, 1.4 at 13.3 eV and 6.3 at 15.4 eV."]}, "run_times": {"this_property": ["Our DFT code, HSE06 single point with band energies (10 atoms, 3×3×3 k-mesh, bands at 3 k-points): 41 s on 16 vCPUs (Intel Xeon).", "Our DFT code, r²SCAN single point with independent-particle optics (10 atoms, 5×5×5 k-mesh, 94 bands, k·p interpolation between the k-points): 22 s on 4 vCPUs (Intel Xeon).", "Our DFT code, r²SCAN single point with independent-particle optics (10 atoms, 5×5×5 k-mesh, 1 k-point for the optics, 37 empty bands): 8 s on 4 vCPUs (Intel Xeon).", "Together these used 13 vCPU-minutes."]}}